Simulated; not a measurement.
{"formula": "BaCaAu2In2", "space_group": "P-3m1", "property": "surface energy and work function", "of": {"face": "(0 0 0 1)", "termination": "half a plane of Ba, with AuIn at 2.46 Å beneath it as cut"}, "method": {"name": "r²SCAN on a slab", "program": "dft", "known_error": "In our r²SCAN tests, work functions were 0.2 eV too low on average and up to 0.7 (37 faces of 16 crystals), and five elements' mean surface energies within 21% of measurement; compounds' are untested."}, "notes": ["The surface stress is rough: in our test on one face of a metal, it went from 0.8 to 1.9 N/m with the mesh and the thickness.", "The cut leaves half of one plane on each side, and a face that ends in a whole plane can have very different values.", "The cut breaks 14.6 Ba–Au (3.75 Å), 14.6 Ba–In (3.72 Å) and 4.9 Ba–Ca (4.02 Å) bonds per nm², for the two new faces together.", "The slab is bare and stoichiometric. A learned potential (PET-OMat) chose its cut and starting positions, from which r²SCAN relaxed it. A reconstruction may have been missed, and no other thickness was tried.", "The values leave out spin–orbit coupling."], "structure": {"cell": {"a": 4.871, "c": 8.042}, "sites": [["Ba", "1a", 0, 0, 0], ["Ca", "1b", 0, 0, 0.5], ["Au", "2d", "1/3", "2/3", 0.3081], ["In", "2d", "1/3", "2/3", 0.6966]], "relaxed_in": "r²SCAN", "starting_structure": "a calculated one from the Alexandria database", "slab": {"atoms": 24, "thickness_A": 16.1, "surface_cell": {"a": 4.87, "b": 8.44, "gamma": 90.0}}}, "values": {"surface_energy_J_per_m2": 0.68, "work_function_eV": 1.69, "tensile_surface_stress_averaged_over_directions_N_per_m": 0.0, "outer_atoms_move_out_from_slab_middle_A": {"Ba": -0.43}}, "ground_state": {"method": "r²SCAN", "program": "dft", "energy_above_hull_meV_per_atom": 24, "magnetic_order": "none"}, "notes_on_the_results": {"notes": ["Another cut of this face gives 0.68 J/m², as the mean of its two sides."]}, "run_times": {"this_property": ["The learned potential PET-OMat, first guess at the structure, which DFT may not use (6 atoms): 8 s on 4 vCPUs (AMD EPYC).", "The learned potential PET-OMat, screening and relaxations of candidate slabs, 3 runs (at most 112 atoms): from 46 s (1 face) to 3.3 min (12 faces) on 16 vCPUs (AMD EPYC), summing to 5.3 min.", "r²SCAN relaxation in a fixed cell, 7 runs (cell with vacuum): from 25 s (12 atoms, 64 k-points, 4 steps) to 5.7 min (48 atoms, 24 k-points, 5 steps) on 16 vCPUs (Intel Xeon), summing to 18 min.", "r²SCAN single point, 4 runs: from 45 s (6 atoms, 1,296 k-points) to 2.4 min (6 atoms, 1,344 k-points) on 4 vCPUs (Intel Xeon), summing to 6.5 min.", "r²SCAN single point, 10 runs: from 61 s (24 atoms, 84 k-points, cell with vacuum) to 5.1 min (48 atoms, 48 k-points, cell with vacuum) on 16 vCPUs (Intel Xeon), summing to 21 min.", "Together these used 12 vCPU-hours.", "These runs were for 7 cuts of its faces together."]}}